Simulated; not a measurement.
{"formula": "RbFe(HPO3)2", "space_group": "P6_3mc", "property": "band gap", "method": {"name": "HSE06, without phonons or spin–orbit coupling", "program": "dft", "known_error": "In our tests on 44 magnetic insulators of 3d metals, HSE06 missed the measured gap, mostly an edge of absorption, by 0.7 eV on average, and was usually too wide."}, "notes": ["Whether the gap is direct is judged in the zone of the magnetic cell, which is twice as large as the crystal's primitive cell and folds its bands.", "Excitations within a partly filled d shell can absorb light far below this gap.", "The remaining notes are on the crystal's structure and ground state.", "r²SCAN+U can choose the wrong magnetic order, or give one to a crystal that really has none."], "structure": {"cell": {"a": 5.357, "c": 12.729}, "sites": [["Rb", "2b", "1/3", "2/3", 0], ["Fe", "2b", "1/3", "2/3", 0.2948], ["H", "2a", 0, 0, 0.24], ["H", "2b", "1/3", "2/3", 0.5602], ["P", "2a", 0, 0, 0.3492], ["P", "2b", "1/3", "2/3", 0.6705], ["O", "6c", 0.1569, 0.8431, 0.3875], ["O", "6c", 0.4917, 0.5083, 0.7016]], "relaxed_in": "r²SCAN+U (U = 2.5 eV on Fe)", "starting_structure": "a calculated one from the Materials Cloud three-dimensional crystals database, as copied in the data set Massive Atomic Diversity"}, "values": {"band_gap_eV": 3.74, "gap_type": "direct", "least_direct_gap_eV": 3.74, "sizes_of_the_largest_moments_within_atomic_spheres_μB": {"Fe": 4.13}}, "ground_state": {"method": "r²SCAN+U", "program": "dft", "energy_above_hull_meV_per_atom": 26, "band_gap_eV": 2.59, "magnetic_order": "antiferromagnetic"}, "run_times": {"this_property": ["HSE06 single point with band energies (48 atoms, 18 k-points, bands at 6 k-points, spin-polarised): 93 s on 32 vCPUs (AMD EPYC)."]}}